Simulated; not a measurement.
{"material": "amorphous SiO₂/largely crystalline HfO₂ with an oxide layer of 50% Dy and 50% Ra, at 3.6×10¹⁴ cations/cm²", "family": "thinner and thicker dipole layers between amorphous silica and largely crystalline hafnia", "design": {"dopant": "Ra", "codopant": "Dy", "share": 50, "cations": 4}, "added_cations_1e14_per_cm2": {"Dy": 1.81, "Ra": 1.81}, "method": "Learned potentials made this structure. NEP89 quenched the two films, and PET-MAD relaxed them, and then, with every mass set to 25 u, melted the middle of the stack at 5000 K, held it at 3200 K for 4.5 ps, cooled it to 1400 K in 9 ps and then to 100 K, and relaxed it. r²SCAN in our DFT code at 500 eV (PAW, Γ point, dipole correction) then relaxed it for up to 12 steps, towards 0.12 eV/Å. Atoms tagged 0 stayed where the potentials put them, and those tagged 2 moved as one body. The undoped stacks' and crystalline oxides' values were calculated beforehand in our DFT code, with the same PAW files. A threshold shift is the vacuum step of a blank, which is the same stack with a layer of HfO₂, less this stack's. The learned potential is poor for open 4f shells, so it melted Y in place of Dy, and only the DFT relaxation tells the two apart. There Dy is trivalent, with its 4f electrons held in the core, so their levels are left out of the gap. The blank's layer has as many cations as this one. What HSE06 adds to the blank is taken from a blank with eight. No cell was tested for whether bonds still join the silica to the hafnia.", "check_against_measurements": "At this dose the method failed its check. With La, Al and Y, mean shifts from the blank were 0.165 V off, where predicting no shift gives 0.166, though the three came out in the measured order. From the stack with no layer, which wasn't the check's zero, they were 0.05 V off. The measured values were interpolated or scaled from other doses, and the other elements and quantities are unchecked at this one. Measured with Dy alone, in other stacks: about −0.25 V from a 1 nm cap, of which an unknown share reached the interface (Van Elshocht et al., Journal of Vacuum Science and Technology B 27, 209, 2009). No measured shift was compared for Ra.", "limits": "There is no silicon channel, gate metal or fixed charge, and the layer was put at the interface by hand. The potentials have no explicit long-range electrostatics. PET-MAD's energies favour large dipoles more than r²SCAN's do, so it probably exaggerates differences between layers. The slab's free faces can set its gap. The melt's height is fixed by an assumed volume for each oxide, which the added thickness mostly repeats.", "note": "This is one small glass. Its step scatters from glass to glass by 0.6 to 1.2 V, depending on the layer, so only the mean of many is a prediction. A state's shares are as our DFT code divides it among the atoms, and another division would give other shares.", "caution": "Some of these results are doubtful; see the notes after them.", "zero_of_the_shifts": "The blank only adds HfO₂ to HfO₂, which should shift nothing, yet its vacuum step lies 0.21 ± 0.05 V from that of the stack with no layer, for an unknown cause. So the zero of these shifts is unsure by about that much, and those from the blank were mostly more negative than the measured ones.", "threshold_shift_of_all_cells_V": {"mean": -0.518, "standard_error": 0.079, "cells": 128, "mean_from_the_stack_with_no_layer": -0.305}, "r2SCAN": {"vacuum_step_hafnia_less_silica_eV": -1.544, "slab_gap_eV": 3.814, "highest_filled_state_shares": {"O": 0.94, "Si": 0.05, "Hf": 0.0, "Dy": 0.0, "Ra": 0.0}, "lowest_empty_state_shares": {"O": 0.42, "Si": 0.0, "Hf": 0.57, "Dy": 0.0, "Ra": 0.0}, "threshold_shift_V": 0.372, "largest_force_left_eV_per_angstrom": 0.101, "dopants": {"Dy": {"effective_coordination_number": 5.38, "oxygen_bond_angstrom": 2.261, "share_of_its_oxygens_on_Si": 0.58, "share_of_its_oxygens_on_Hf": 0.58}, "Ra": {"effective_coordination_number": 6.09, "oxygen_bond_angstrom": 2.844, "share_of_its_oxygens_on_Si": 0.57, "share_of_its_oxygens_on_Hf": 0.57}}, "Si_O_Si_bridges": 44, "oxygens_on_one_Si": 8, "O_O_bonds": 0}, "structure_from_the_learned_potentials": {"cell_angstrom": [10.5, 10.5, 28.0], "elements": "O Si O Si O O O Si O O Si Si O O Si Si O Si O Si O O O O O O Si O O Si Si O Si O O O O O O O O O Si O Si Si Si Si O O O O O O O O Si Si O O O O Si Si O O Si O O O O Si O O Hf O Hf O O O O O O O Hf Hf O Hf O O O O O O O O O O O Hf O Hf O O O Hf Hf O Hf O Hf O O O O Hf O O O O O Hf Hf Hf O Hf O Hf O O O O O Hf Hf O Hf Hf Hf O Hf O Hf O Dy Ra Dy O O O O Ra O", "tags": "100110101110011100010110001110011100100000011001011110001000101100111110121121111111111222122111222222212111222122212121222111112221211222211122111111111", "positions_angstrom": [[5.422, 1.186, 12.097], [8.084, 5.656, 6.526], [2.458, 1.23, 7.723], [0.085, 1.119, 12.213], [4.102, 6.284, 9.904], [4.621, 7.228, 5.432], [2.46, 3.087, 9.79], [8.967, 0.831, 7.111], [3.696, 7.475, 12.343], [6.063, 8.066, 10.438], [2.963, 3.498, 11.298], [7.81, 8.662, 6.728], [7.625, 8.585, 8.361], [8.274, 6.715, 10.503], [3.123, 6.56, 11.168], [6.621, 9.23, 9.466], [8.011, 5.58, 8.155], [2.859, 3.557, 5.694], [8.404, 7.239, 6.2], [7.061, 7.237, 11.453], [5.014, 1.647, 7.169], [7.845, 8.454, 12.367], [9.971, 2.644, 12.045], [6.356, 9.006, 6.096], [0.539, 3.223, 7.891], [4.599, 8.04, 7.895], [5.849, 2.482, 11.203], [9.211, 4.371, 10.199], [6.52, 6.235, 12.508], [5.016, 5.669, 5.846], [3.93, 6.607, 8.321], [7.366, 10.272, 10.497], [1.223, 7.399, 9.127], [2.623, 5.102, 11.712], [9.648, 1.973, 6.162], [4.716, 5.544, 7.423], [0.672, 0.628, 10.754], [10.43, 6.488, 8.879], [6.643, 5.344, 5.762], [5.637, 10.237, 8.685], [2.336, 6.854, 8.079], [2.965, 3.714, 7.305], [6.07, 1.26, 8.316], [7.298, 3.072, 11.7], [4.015, 8.198, 13.752], [10.417, 3.417, 6.372], [4.815, 8.59, 6.366], [8.47, 9.695, 11.533], [9.85, 0.458, 8.405], [9.606, 9.157, 10.527], [9.096, 0.339, 12.466], [2.091, 2.821, 12.427], [1.756, 7.235, 10.646], [3.967, 4.629, 5.099], [7.546, 1.38, 7.669], [0.984, 8.976, 8.97], [5.117, 0.639, 13.59], [3.644, 0.997, 6.58], [3.87, 9.921, 6.15], [9.304, 4.615, 6.142], [4.589, 3.48, 11.369], [1.226, 3.705, 5.39], [9.015, 5.806, 9.414], [8.786, 3.741, 11.644], [8.76, 9.914, 6.323], [3.258, 1.998, 5.334], [0.046, 10.113, 9.611], [4.915, 9.532, 13.494], [5.972, 2.182, 9.625], [9.101, 4.752, 12.865], [0.768, 9.13, 16.38], [2.073, 2.758, 8.257], [5.397, 4.188, 15.383], [3.267, 9.042, 21.08], [10.346, 1.652, 18.682], [8.626, 7.735, 19.176], [1.514, 7.928, 21.365], [3.305, 7.507, 17.096], [1.456, 7.747, 19.276], [0.433, 3.747, 15.207], [0.499, 6.564, 14.233], [3.331, 2.603, 17.016], [10.22, 3.736, 17.921], [8.138, 5.239, 18.4], [3.094, 1.249, 18.693], [3.11, 6.44, 18.84], [4.98, 1.977, 19.21], [10.265, 0.015, 22.468], [8.514, 4.113, 22.894], [5.013, 4.112, 22.901], [4.929, 7.858, 19.243], [8.516, 1.307, 22.843], [1.517, 9.367, 22.892], [4.82, 7.193, 14.718], [2.58, 5.355, 15.864], [6.238, 7.29, 16.914], [10.264, 9.043, 21.079], [8.513, 9.365, 22.894], [5.014, 6.556, 22.844], [3.266, 5.262, 22.47], [10.262, 1.266, 20.883], [3.267, 0.012, 22.471], [1.512, 6.557, 22.837], [4.753, 5.44, 18.155], [1.511, 1.308, 22.84], [0.07, 9.011, 18.255], [6.933, 6.667, 18.74], [3.861, 1.274, 14.458], [6.765, 0.013, 22.47], [3.267, 3.793, 21.079], [8.513, 2.677, 21.368], [9.25, 0.043, 18.099], [6.761, 3.794, 21.08], [3.266, 1.266, 20.888], [5.015, 9.364, 22.897], [10.101, 5.644, 18.732], [6.759, 6.516, 20.888], [3.723, 10.436, 17.198], [6.762, 9.044, 21.078], [1.66, 2.559, 19.249], [10.264, 6.515, 20.884], [8.513, 7.928, 21.368], [6.763, 5.262, 22.472], [1.455, 7.262, 15.735], [6.706, 2.149, 16.986], [6.845, 1.265, 18.749], [6.395, 9.951, 18.166], [4.956, 8.847, 17.5], [1.517, 4.115, 22.894], [3.266, 6.516, 20.886], [5.018, 1.307, 22.846], [6.29, 1.162, 14.586], [8.516, 6.554, 22.838], [5.068, 2.351, 15.907], [1.485, 3.674, 16.876], [10.266, 3.791, 21.079], [5.015, 7.926, 21.369], [1.516, 2.677, 21.366], [10.266, 5.263, 22.467], [0.831, 1.64, 16.785], [4.55, 5.808, 16.152], [8.492, 2.325, 19.308], [5.014, 2.676, 21.371], [6.763, 1.268, 20.886], [1.992, 0.271, 15.35], [8.852, 1.895, 15.163], [0.834, 4.526, 13.308], [1.323, 10.498, 18.867], [1.68, 5.147, 18.466], [10.436, 6.86, 17.194], [2.653, 8.638, 14.556], [8.094, 6.496, 14.525], [0.747, 0.806, 13.64]]}, "structure_after_r2SCAN": {"cell_angstrom": [10.5, 10.5, 28.0], "elements": "O Si O Si O O O Si O O Si Si O O Si Si O Si O Si O O O O O O Si O O Si Si O Si O O O O O O O O O Si O Si Si Si Si O O O O O O O O Si Si O O O O Si Si O O Si O O O O Si O O Hf O Hf O O O O O O O Hf Hf O Hf O O O O O O O O O O O Hf O Hf O O O Hf Hf O Hf O Hf O O O O Hf O O O O O Hf Hf Hf O Hf O Hf O O O O O Hf Hf O Hf Hf Hf O Hf O Hf O Dy Ra Dy O O O O Ra O", "tags": "100110101110011100010110001110011100100000011001011110001000101100111110121121111111111222122111222222212111222122212121222111112221211222211122111111111", "positions_angstrom": [[5.417, 1.135, 11.961], [8.084, 5.656, 6.526], [2.458, 1.23, 7.723], [0.111, 1.1, 12.162], [4.111, 6.233, 9.879], [4.621, 7.228, 5.432], [2.482, 3.05, 9.779], [8.967, 0.831, 7.111], [3.768, 7.31, 12.317], [6.063, 8.067, 10.422], [2.99, 3.445, 11.281], [7.81, 8.662, 6.728], [7.625, 8.585, 8.361], [8.294, 6.744, 10.487], [3.121, 6.485, 11.13], [6.624, 9.234, 9.463], [8.011, 5.58, 8.155], [2.859, 3.557, 5.694], [8.404, 7.239, 6.2], [7.067, 7.239, 11.431], [5.014, 1.647, 7.169], [7.852, 8.46, 12.344], [9.998, 2.628, 11.998], [6.356, 9.006, 6.096], [0.539, 3.223, 7.891], [4.599, 8.04, 7.895], [5.857, 2.477, 11.158], [9.214, 4.384, 10.206], [6.528, 6.213, 12.456], [5.016, 5.669, 5.846], [3.93, 6.607, 8.321], [7.383, 10.279, 10.476], [1.224, 7.399, 9.127], [2.583, 5.035, 11.636], [9.648, 1.973, 6.162], [4.716, 5.544, 7.423], [0.697, 0.628, 10.707], [10.43, 6.488, 8.879], [6.643, 5.344, 5.762], [5.637, 10.237, 8.685], [2.336, 6.854, 8.079], [2.965, 3.714, 7.305], [6.07, 1.26, 8.316], [7.307, 3.038, 11.652], [4.119, 8.106, 13.661], [10.417, 3.417, 6.372], [4.815, 8.59, 6.366], [8.479, 9.697, 11.513], [9.85, 0.458, 8.405], [9.619, 9.157, 10.52], [9.11, 0.346, 12.435], [2.129, 2.739, 12.394], [1.784, 7.236, 10.637], [3.967, 4.629, 5.099], [7.546, 1.38, 7.669], [0.984, 8.976, 8.97], [5.179, 0.526, 13.435], [3.644, 0.997, 6.58], [3.87, 9.921, 6.15], [9.304, 4.615, 6.142], [4.61, 3.481, 11.372], [1.226, 3.705, 5.39], [9.016, 5.814, 9.413], [8.782, 3.722, 11.636], [8.76, 9.914, 6.323], [3.258, 1.998, 5.334], [0.047, 10.108, 9.595], [4.995, 9.425, 13.299], [5.96, 2.232, 9.576], [9.08, 4.68, 12.889], [0.864, 8.932, 16.215], [2.073, 2.758, 8.257], [5.502, 3.998, 15.186], [3.354, 8.714, 20.882], [10.437, 1.404, 18.482], [8.706, 7.389, 18.998], [1.602, 7.599, 21.168], [3.394, 7.267, 16.936], [1.542, 7.459, 19.086], [0.54, 3.586, 15.064], [0.611, 6.47, 14.062], [3.427, 2.362, 16.844], [10.322, 3.483, 17.734], [8.238, 4.942, 18.153], [3.197, 0.983, 18.491], [3.207, 6.185, 18.643], [5.077, 1.682, 19.031], [10.353, -0.314, 22.27], [8.601, 3.784, 22.696], [5.1, 3.783, 22.704], [5.02, 7.612, 19.038], [8.604, 0.978, 22.645], [1.604, 9.038, 22.694], [4.949, 7.197, 14.702], [2.71, 5.164, 15.671], [6.381, 6.991, 16.745], [10.352, 8.714, 20.881], [8.601, 9.036, 22.696], [5.102, 6.227, 22.647], [3.354, 4.934, 22.272], [10.349, 0.937, 20.686], [3.354, -0.317, 22.273], [1.599, 6.228, 22.639], [4.864, 5.185, 17.95], [1.598, 0.979, 22.643], [0.173, 8.773, 18.073], [6.99, 6.311, 18.548], [3.928, 1.109, 14.33], [6.852, -0.316, 22.273], [3.355, 3.464, 20.882], [8.6, 2.348, 21.17], [9.338, -0.218, 17.915], [6.848, 3.465, 20.883], [3.354, 0.937, 20.69], [5.103, 9.035, 22.7], [10.177, 5.416, 18.52], [6.847, 6.188, 20.691], [3.815, 10.169, 17.028], [6.85, 8.716, 20.88], [1.754, 2.285, 19.068], [10.352, 6.186, 20.686], [8.601, 7.599, 21.17], [6.851, 4.933, 22.274], [1.571, 7.079, 15.577], [6.778, 1.933, 16.849], [6.949, 0.973, 18.549], [6.515, 9.678, 17.891], [5.072, 8.573, 17.258], [1.605, 3.786, 22.696], [3.353, 6.187, 20.689], [5.106, 0.978, 22.649], [6.372, 1.04, 14.404], [8.603, 6.225, 22.64], [5.174, 2.174, 15.746], [1.596, 3.454, 16.696], [10.353, 3.462, 20.881], [5.102, 7.597, 21.171], [1.604, 2.348, 21.169], [10.353, 4.934, 22.269], [0.928, 1.418, 16.618], [4.673, 5.608, 15.95], [8.578, 2.048, 19.117], [5.101, 2.347, 21.173], [6.851, 0.939, 20.689], [2.072, 0.095, 15.198], [8.97, 1.823, 15.073], [0.815, 4.441, 13.187], [1.417, 10.234, 18.684], [1.768, 4.911, 18.26], [10.53, 6.639, 16.993], [2.742, 8.516, 14.436], [8.179, 6.603, 14.447], [0.791, 0.724, 13.559]]}, "notes_on_the_results": {"known_limit": "Where our DFT code holds a lanthanide's 4f shell in the core, it uses pslibrary's PAW files with an added f projector. That projector was set by agreement with VASP, so a repeat in VASP isn't wholly independent. "}, "run_times": ["melt and quench of 2 cells with the learned potential PET-MAD, 64 runs (153 atoms): 2,595 to 5,361 s each on 4 vCPUs (AMD EPYC, Intel Xeon).", "r²SCAN relaxation in our DFT code, 128 runs (153 atoms): 208 to 2,687 s each on 16 vCPUs (AMD EPYC, Intel Xeon).", "HSE06 single point in our DFT code, 4 runs (153 atoms): 413 to 945 s each on 16 vCPUs (AMD EPYC, Intel Xeon)."]}